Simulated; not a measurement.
{"formula": "FrSb(AsO4)2", "space_group": "P-3", "property": "refractive index and optical absorption", "method": {"name": "r²SCAN by independent particles, moved to HSE06's gap, without excitons, local fields, phonons or spin–orbit coupling", "program": "dft", "known_error": "In our tests on 54 crystals with direct gaps over 1.2 eV, it missed the refractive index measured below the gap by 3% on average, while Abbe numbers were about a quarter too high, and absorption near the edge was often only half the measured."}, "notes": ["If p, d or f levels of Sb form a band edge, spin–orbit coupling mixes them, which can brighten a weak or forbidden transition, though not one that parity forbids, and can shrink the spread between polarisations.", "Coordinates of k are in the reciprocal axes of the conventional cell.", "The remaining notes are on the crystal's structure and ground state.", "Nearly all the compounds of Fr from which the hull is built are copies of like elements' compounds, so a missing competing phase is likelier than usual.", "The gap in r²SCAN is typically 20 to 30% too narrow, by our tests."], "caution": "Some of these results are doubtful; see the notes after them.", "structure": {"cell": {"a": 5.004, "c": 9.667}, "sites": [["Fr", "1a", 0, 0, 0], ["Sb", "1b", 0, 0, 0.5], ["As", "2d", "1/3", "2/3", 0.3151], ["O", "2d", "1/3", "2/3", 0.1467], ["O", "6g", 0.0317, 0.3323, 0.3793]], "relaxed_in": "r²SCAN", "starting_structure": "a guess, made by putting other elements into another crystal's structure, with its cell estimated from like compounds, by learned potentials and a fit to DFT's volumes"}, "values": {"refractive_index_at_long_wavelengths": 1.7, "electronic_permittivity": 2.89, "refractive_index_at_589_nm": 1.72, "refractive_index_at_589_nm_by_polarisation": {"across c": 1.71, "along c": 1.76}, "birefringence_at_long_wavelengths": 0.045, "birefringence_at_589_nm": 0.049, "abbe_number": 41, "onset_of_direct_absorption_at_1_per_μm_eV": 4.82, "onset_above_band_gap_eV": 0.46, "onset_of_direct_absorption_at_10_per_μm_eV": 5.51, "direct_absorption_at_589_nm_per_μm": 0, "efficiency_of_an_ideal_solar_cell_0.5_μm_thick_by_direct_absorption_percent": 0.0}, "ground_state": {"method": "r²SCAN", "program": "dft", "energy_above_hull_meV_per_atom": 0, "magnetic_order": "none"}, "notes_on_the_results": {"notes": ["Every transition is moved up by 1.12 eV, which makes the least direct gap 4.55 eV, as in HSE06. The band gap in HSE06 is 4.36 eV, and without phonons nothing is absorbed between the two.", "The transition across r²SCAN's least direct gap, at a point near k = (0.01, 0.01, 0.18), is weak: its Kane energy 2|p|²/m is 0.16 eV, as a mean over polarisations (0.25 across c and 0.00 along c). That is summed over the 2 transitions within about 0.03 eV of the lowest. The first transition at that point whose mean Kane energy is 1 eV or more lies 0.92 eV higher.", "Some polarisation reaches 1 per μm at 4.74 eV, and at 4.85 eV all of them do, a spread of 0.12 eV. By axis, it is first reached at 4.74 eV across c and 4.85 eV along c.", "Up to 12 eV, the mean ε₂, smoothed by 0.1 eV, has peaks of 1.9 at 5.9 eV, 1.6 at 7.2 eV, 1.8 at 8.1 eV and 2.1 at 9.3 eV.", "Spin–orbit coupling, which is left out, narrows the least direct gap by 0.09 eV, and may move the onsets by as much.", "The onsets share the error of HSE06's gap. In our tests on crystals other than halides to which it gave 4 to 6 eV, HSE06 missed 14 measured band gaps by 0.4 eV on average, nearly always too narrow, and 28 edges of absorption by as much, either way."]}, "run_times": {"this_property": ["HSE06 single point with band energies (12 atoms, 32 k-points, bands at 1 k-point): 12 s on 16 vCPUs (AMD EPYC).", "r²SCAN single point with independent-particle optics, 2 runs (12 atoms, 96 k-points): 17 s (1 k-point for the optics, 21 empty bands) and 3.6 min (43 empty bands, k·p interpolation between the k-points) on 4 vCPUs (AMD EPYC).", "Together these used 19 vCPU-minutes."]}}